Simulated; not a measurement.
{"material": "La₀.₅Y₀.₅Al₀.₅Sc₀.₅O₃/SrGeO₃ on SrTiO₃(001)", "family": "junctions of perovskite oxides", "design": {"substrate": "SrTiO3", "face": "001", "first": "La0.5Y0.5Al0.5Sc0.5O3", "second": "SrGeO3"}, "junction": "La₀.₅Y₀.₅Al₀.₅Sc₀.₅O₃/SrGeO₃ on SrTiO₃(001)", "structure": "perovskite", "substrate": "SrTiO₃", "face": "(001)", "method": {"program": "dft", "version": "0.2.0 for most permittivities and relaxations of superlattices", "settings": "PAW at 520 eV. Each layer is relaxed in r²SCAN as a strained bulk crystal. Its band edges are those of a dielectric-dependent hybrid, which is PBE0 with its share of exact exchange set once to the inverse of the layer's electronic permittivity in r²SCAN. r²SCAN adds the shifts from a finer k-mesh and from spin–orbit coupling. The potentials at the atoms of an r²SCAN superlattice line up the two layers, whose middles are held while the interfaces relax, and the barriers are the mean of its two interfaces'."}, "check_against_measurements": {"summary": "The barrier for holes was compared with five measured junctions (Schafranek et al., 2011; Treske et al., 2015; Baniecki et al., 2017; Kim et al., 2019; Hoffmann et al., 2026), which are too few for a verdict. Two of the five are photoemission values that their authors think 0.3 and 0.4 eV too small, and two more junctions were left out since laboratories disagree. Its mean error was 0.58 eV in a value, more than the measured values' mean size of 0.34 eV, and 0.43 eV in a change between two junctions, which beats predicting no change (0.73 eV) only through one of the five. Two barriers calculated as 1.1 eV were measured as 0.16 and 0.30 eV, and one calculated as −0.54 eV as 0.15 eV. HSE06, which hadn't been chosen beforehand, did better on the same five, with 0.37 eV in a value and 0.16 eV in a change. The barrier for electrons did worse than predicting no change, with a mean error of 1.2 eV on six junctions, whose values were derived from valence offsets and gaps, or from tunnelling fits that their authors call underestimates (Kim et al., 2017 and 2019; Cho et al., 2021). Alloys and the gaps are unchecked.", "properties": {"barrier for holes": {"bar": "missed, with too few cases, an error in a change of 0.43 eV, against a bar of 0.35 and 0.73 for predicting no change, and an error in a value of 0.58 eV, against a bar of 0.17", "least_change_taken_as_resolved": "0.75 eV"}}, "failed": {"barrier for electrons": "an error in a change of 0.83 eV, against a bar of 0.13 and 0.27 for predicting no change"}}, "warnings": "An alloy is one small ordered cell, the interfaces are undoped, and the atoms don't vibrate. Whether a layer could be grown, or would relax its strain, separate or take another structure, is untested. Each bulk layer keeps a centre of inversion, so a ferroelectric is calculated unpolarised. The superlattice's free planes can polarise. In five junctions with a titanate, barring their moves in the plane changed the r²SCAN line-up by up to 0.05 eV. Relaxed in the DFT code's r²SCAN, eleven alloys' lattice constants lay from 0.1% below to 0.8% above the interpolated ones, so an alloy's strains can be out by that much. Two B cations in equal amounts are in rock-salt order, whose gap may be far from a random alloy's. The layers share an AO plane at one interface and a BO₂ plane at the other, and the barriers are the mean of the two. Those planes leave no charge even where the cations' valences differ, so any electron gas is left out.", "definitions": "The barrier for electrons is the second layer's conduction edge less the first's, and that for holes is the first's valence edge less the second's. Of the four methods, the last is the result, and the only one that the check against measurements speaks of. The substrate only sets the lattice in the plane. Strain is positive under tension, against a lattice that in an alloy is interpolated linearly between calculated ones.", "barriers_from_the_first_layer_into_the_second_eV": {"r²SCAN": {"electrons": -3.829, "holes": -0.13}, "HSE06": {"electrons": -4.287, "holes": -0.029}, "dielectric-dependent hybrid": {"electrons": -4.366, "holes": -0.112}, "that hybrid with spin–orbit coupling": {"electrons": -4.37, "holes": -0.098}}, "calculated_alignment": "between straddling and staggered, as one barrier is under 0.1 eV", "layers": [{"material": "La₀.₅Y₀.₅Al₀.₅Sc₀.₅O₃", "is_an_ordered_model_of_an_alloy": true, "strains_along_the_cell_vectors_in_the_plane_percent": [0.86, 0.86], "principal_strains_in_the_plane_percent": [0.86, 0.86], "strain_along_the_growth_percent": -0.28, "mean_bonds_A": {"Al–O": 1.93, "Sc–O": 2.092}, "mean_B_O_B_angles_degrees": {"in the plane": 151.5, "across the plane": 149.3}, "electronic_permittivity_r2scan": 4.33, "share_of_exact_exchange": 0.231, "orbitals_of_the_edges_r2scan": {"valence": {"O 2p": 0.96, "La 5p": 0.015, "La 5d": 0.01, "Y 4d": 0.009}, "conduction": {"O 2s": 0.018, "O 2p": 0.047, "Al 3p": 0.011, "Sc 3d": 0.432, "La 5d": 0.138, "La 4f": 0.211, "Y 4d": 0.141}}, "gap_eV": {"r²SCAN": 4.837, "HSE06": 6.118, "dielectric-dependent hybrid": 6.683, "that hybrid with spin–orbit coupling": 6.673}, "structure_before_relaxing_A": {"symbols": ["O", "O", "O", "O", "O", "O", "O", "O", "O", "O", "O", "O", "Al", "Sc", "Sc", "Al", "La", "Y", "La", "Y"], "cell": [[5.524, 0.0, 0.0], [0.0, 5.524, 0.0], [0.0, 0.0, 7.706389]], "positions": [[1.2429, 1.5191, -0.192651], [4.0049, 1.2429, 0.192651], [1.5191, 4.2811, -0.192651], [4.2811, 4.0049, 0.192651], [0.276213, 0.0, 1.926597], [2.485787, 2.762, 1.926597], [1.2429, 1.5191, 4.045846], [4.0049, 1.2429, 3.660544], [1.5191, 4.2811, 4.045846], [4.2811, 4.0049, 3.660544], [-0.276213, 0.0, 5.779792], [3.038213, 2.762, 5.779792], [0.0, 0.0, 0.0], [2.762, 2.762, 0.0], [0.0, 0.0, 3.853195], [2.762, 2.762, 3.853195], [2.762, 0.0, 1.926597], [0.0, 2.762, 1.926597], [2.762, 0.0, 5.779792], [0.0, 2.762, 5.779792]]}, "structure_after_relaxing_A": {"symbols": ["O", "O", "O", "O", "O", "O", "O", "O", "O", "O", "O", "O", "Al", "Sc", "Sc", "Al", "La", "Y", "La", "Y"], "cell": [[5.524, 0.0, 0.0], [0.0, 5.524, 0.0], [0.047036, -0.035615, 7.723957]], "positions": [[1.099767, 1.567964, 7.322776], [3.995384, 1.109868, 0.317873], [1.575652, 4.378517, 7.406084], [4.471268, 3.920421, 0.401181], [0.443628, 0.217237, 1.842278], [2.204119, 2.807015, 2.017328], [1.23193, 1.656579, 4.283982], [3.900983, 1.217372, 3.517616], [1.670053, 4.271013, 4.206341], [4.339106, 3.831806, 3.439975], [5.127408, -0.252852, 5.881679], [3.366917, 2.68137, 5.706629], [0.0, 0.0, -0.0], [2.762, 2.762, -0.0], [0.023518, -0.017808, 3.861978], [2.785518, 2.744192, 3.861978], [2.813767, -0.21451, 1.937306], [-0.051463, 2.491607, 1.909315], [2.757269, 0.178895, 5.78665], [0.098499, 2.996778, 5.814642]]}}, {"material": "SrGeO₃", "is_an_ordered_model_of_an_alloy": false, "strains_along_the_cell_vectors_in_the_plane_percent": [2.71, 2.71], "principal_strains_in_the_plane_percent": [2.71, 2.71], "strain_along_the_growth_percent": -1.91, "mean_bonds_A": {"Ge–O": 1.927}, "mean_B_O_B_angles_degrees": {"in the plane": 174.7, "across the plane": 171.5}, "electronic_permittivity_r2scan": 4.57, "share_of_exact_exchange": 0.219, "orbitals_of_the_edges_r2scan": {"valence": {"O 2p": 0.999}, "conduction": {"O 2s": 0.176, "O 2p": 0.274, "Ge 4s": 0.545}}, "gap_eV": {"r²SCAN": 0.878, "HSE06": 1.802, "dielectric-dependent hybrid": 2.205, "that hybrid with spin–orbit coupling": 2.206}, "structure_before_relaxing_A": {"symbols": ["O", "O", "O", "O", "O", "O", "O", "O", "O", "O", "O", "O", "Ge", "Ge", "Ge", "Ge", "Sr", "Sr", "Sr", "Sr"], "cell": [[5.524, 0.0, 0.0], [0.0, 5.524, 0.0], [0.0, 0.0, 7.484738]], "positions": [[1.2429, 1.5191, -0.18711], [4.0049, 1.2429, 0.18711], [1.5191, 4.2811, -0.18711], [4.2811, 4.0049, 0.18711], [0.276213, 0.0, 1.871184], [2.485787, 2.762, 1.871184], [1.2429, 1.5191, 3.929479], [4.0049, 1.2429, 3.555259], [1.5191, 4.2811, 3.929479], [4.2811, 4.0049, 3.555259], [-0.276213, 0.0, 5.613553], [3.038213, 2.762, 5.613553], [0.0, 0.0, 0.0], [2.762, 2.762, 0.0], [0.0, 0.0, 3.742369], [2.762, 2.762, 3.742369], [2.762, 0.0, 1.871184], [0.0, 2.762, 1.871184], [2.762, 0.0, 5.613553], [0.0, 2.762, 5.613553]]}, "structure_after_relaxing_A": {"symbols": ["O", "O", "O", "O", "O", "O", "O", "O", "O", "O", "O", "O", "Ge", "Ge", "Ge", "Ge", "Sr", "Sr", "Sr", "Sr"], "cell": [[5.524, 0.0, 0.0], [0.0, 5.524, 0.0], [0.0, 0.0, 7.460785]], "positions": [[1.381008, 1.380993, 7.370577], [4.143008, 1.381007, 0.090207], [1.380992, 4.142993, 7.370577], [4.142992, 4.143007, 0.090207], [0.1378, -4e-06, 1.865196], [2.6242, 2.761996, 1.865196], [1.381008, 1.380993, 3.8206], [4.143008, 1.381007, 3.640185], [1.380992, 4.142993, 3.8206], [4.142992, 4.143007, 3.640185], [5.3862, 4e-06, 5.595589], [2.8998, 2.762004, 5.595589], [0.0, -0.0, -0.0], [2.762, 2.762, -0.0], [0.0, -0.0, 3.730392], [2.762, 2.762, 3.730392], [2.754228, 5e-06, 1.865196], [0.007772, 2.762005, 1.865196], [2.769772, -5e-06, 5.595589], [-0.007772, 2.761995, 5.595589]]}}], "superlattice": {"thicknesses_A": {"La₀.₅Y₀.₅Al₀.₅Sc₀.₅O₃": 21.2, "SrGeO₃": 24.2}, "atoms_held": [1, 3, 6, 8, 11, 14, 17, 20, 23, 26, 29, 31, 34, 36, 39, 42, 45, 48, 51, 53, 56, 59, 63, 66, 70, 73, 76, 79, 82, 85, 89, 92, 95, 98, 102, 105, 108, 111, 115, 118], "structure_before_relaxing_A": {"symbols": ["O", "O", "O", "O", "O", "O", "O", "O", "O", "O", "O", "O", "O", "O", "O", "O", "O", "O", "O", "O", "O", "O", "O", "O", "O", "O", "O", "O", "O", "O", "O", "O", "O", "Al", "Al", "Al", "Sc", "Sc", "Sc", "Sc", "Sc", "Al", "Al", "Al", "La", "La", "La", "Y", "Y", "Y", "La", "La", "Y", "Y", "Y", "O", "O", "O", "O", "O", "O", "O", "O", "O", "O", "O", "O", "O", "O", "O", "O", "O", "O", "O", "O", "O", "O", "O", "O", "O", "O", "O", "O", "O", "O", "O", "O", "O", "O", "O", "O", "O", "O", "O", "Ge", "Ge", "Ge", "Ge", "Ge", "Ge", "Ge", "Ge", "Ge", "Ge", "Ge", "Ge", "Ge", "Sr", "Sr", "Sr", "Sr", "Sr", "Sr", "Sr", "Sr", "Sr", "Sr", "Sr", "Sr", "Sr"], "cell": [[5.524, 0.0, 0.0], [0.0, 5.524, 0.0], [0.129349, -0.097941, 45.488433]], "positions": [[1.18208, 1.505638, 45.087252], [1.099767, 1.567964, 7.322776], [1.146803, 1.532349, 15.046733], [4.04242, 1.074253, 8.04183], [4.089456, 1.038638, 15.765787], [1.657965, 4.316191, 45.17056], [1.575652, 4.378517, 7.406084], [1.622688, 4.342902, 15.130041], [4.518304, 3.884806, 8.125138], [4.56534, 3.849191, 15.849095], [0.443628, 0.217237, 1.842278], [0.490664, 0.181622, 9.566235], [0.5377, 0.146007, 17.290192], [2.204119, 2.807015, 2.017328], [2.251155, 2.7714, 9.741285], [2.298191, 2.735785, 17.465242], [1.23193, 1.656579, 4.283982], [1.278966, 1.620964, 12.007939], [1.326002, 1.585349, 19.731896], [3.900983, 1.217372, 3.517616], [3.948019, 1.181757, 11.241573], [3.995055, 1.146142, 18.96553], [1.670053, 4.271013, 4.206341], [1.717089, 4.235398, 11.930298], [1.764125, 4.199783, 19.654255], [4.339106, 3.831806, 3.439975], [4.386142, 3.796191, 11.163932], [4.433178, 3.760576, 18.887889], [5.127408, 5.271148, 5.881679], [5.174444, 5.235533, 13.605636], [3.366917, 2.68137, 5.706629], [3.413953, 2.645755, 13.430586], [3.460989, 2.61014, 21.154543], [0.0, 0.0, 0.0], [0.047036, 5.488385, 7.723957], [0.094072, 5.45277, 15.447914], [2.809036, 2.726385, 7.723957], [2.856072, 2.69077, 15.447914], [0.023518, 5.506192, 3.861978], [0.070554, 5.470577, 11.585935], [0.11759, 5.434962, 19.309892], [2.785518, 2.744192, 3.861978], [2.832554, 2.708577, 11.585935], [2.87959, 2.672962, 19.309892], [2.813767, 5.30949, 1.937306], [2.860803, 5.273875, 9.661263], [2.907839, 5.23826, 17.38522], [5.472537, 2.491607, 1.909315], [5.519573, 2.455992, 9.633272], [5.566609, 2.420377, 17.357229], [2.757269, 0.178895, 5.78665], [2.804305, 0.14328, 13.510607], [0.098499, 2.996778, 5.814642], [0.145535, 2.961163, 13.538599], [0.192571, 2.925548, 21.262556], [1.510357, 1.283052, 23.01587], [1.510357, 1.283052, 30.476655], [1.510357, 1.283052, 37.93744], [4.272357, 1.283066, 23.196285], [4.272357, 1.283066, 30.65707], [4.272357, 1.283066, 38.117855], [4.143008, 1.381007, 0.090207], [1.510341, 4.045052, 23.01587], [1.510341, 4.045052, 30.476655], [1.510341, 4.045052, 37.93744], [4.272341, 4.045066, 23.196285], [4.272341, 4.045066, 30.65707], [4.272341, 4.045066, 38.117855], [4.142992, 4.143007, 0.090207], [0.267149, 5.426055, 24.971274], [0.267149, 5.426055, 32.432059], [0.267149, 5.426055, 39.892844], [2.753549, 2.664055, 24.971274], [2.753549, 2.664055, 32.432059], [2.753549, 2.664055, 39.892844], [1.510357, 1.283052, 26.926678], [1.510357, 1.283052, 34.387463], [1.510357, 1.283052, 41.848248], [4.272357, 1.283066, 26.746263], [4.272357, 1.283066, 34.207048], [4.272357, 1.283066, 41.667833], [1.510341, 4.045052, 26.926678], [1.510341, 4.045052, 34.387463], [1.510341, 4.045052, 41.848248], [4.272341, 4.045066, 26.746263], [4.272341, 4.045066, 34.207048], [4.272341, 4.045066, 41.667833], [5.515549, 5.426063, 21.240882], [5.515549, 5.426063, 28.701667], [5.515549, 5.426063, 36.162452], [5.515549, 5.426063, 43.623237], [3.029149, 2.664063, 28.701667], [3.029149, 2.664063, 36.162452], [3.029149, 2.664063, 43.623237], [0.129349, 5.426059, 23.106078], [0.129349, 5.426059, 30.566863], [0.129349, 5.426059, 38.027648], [2.891349, 2.664059, 23.106078], [2.891349, 2.664059, 30.566863], [2.891349, 2.664059, 38.027648], [2.762, 2.762, 0.0], [0.129349, 5.426059, 26.83647], [0.129349, 5.426059, 34.297255], [0.129349, 5.426059, 41.75804], [2.891349, 2.664059, 26.83647], [2.891349, 2.664059, 34.297255], [2.891349, 2.664059, 41.75804], [2.883577, 5.426064, 24.971274], [2.883577, 5.426064, 32.432059], [2.883577, 5.426064, 39.892844], [0.137121, 2.664064, 24.971274], [0.137121, 2.664064, 32.432059], [0.137121, 2.664064, 39.892844], [2.899121, 5.426054, 21.240882], [2.899121, 5.426054, 28.701667], [2.899121, 5.426054, 36.162452], [2.899121, 5.426054, 43.623237], [0.121577, 2.664054, 28.701667], [0.121577, 2.664054, 36.162452], [5.645577, 2.664054, 43.623237]]}, "structure_after_relaxing_A": {"symbols": ["O", "O", "O", "O", "O", "O", "O", "O", "O", "O", "O", "O", "O", "O", "O", "O", "O", "O", "O", "O", "O", "O", "O", "O", "O", "O", "O", "O", "O", "O", "O", "O", "O", "Al", "Al", "Al", "Sc", "Sc", "Sc", "Sc", "Sc", "Al", "Al", "Al", "La", "La", "La", "Y", "Y", "Y", "La", "La", "Y", "Y", "Y", "O", "O", "O", "O", "O", "O", "O", "O", "O", "O", "O", "O", "O", "O", "O", "O", "O", "O", "O", "O", "O", "O", "O", "O", "O", "O", "O", "O", "O", "O", "O", "O", "O", "O", "O", "O", "O", "O", "O", "Ge", "Ge", "Ge", "Ge", "Ge", "Ge", "Ge", "Ge", "Ge", "Ge", "Ge", "Ge", "Ge", "Sr", "Sr", "Sr", "Sr", "Sr", "Sr", "Sr", "Sr", "Sr", "Sr", "Sr", "Sr", "Sr"], "cell": [[5.524, 0.0, 0.0], [0.0, 5.524, 0.0], [0.129349, -0.097941, 45.488433]], "positions": [[1.487935, 1.346759, 45.365396], [1.099767, 1.567964, 7.322776], [1.142301, 1.536508, 15.041498], [4.04242, 1.074253, 8.04183], [4.080883, 1.035677, 15.768855], [1.589418, 4.073248, 45.423347], [1.575652, 4.378517, 7.406084], [1.622702, 4.351162, 15.134413], [4.518304, 3.884806, 8.125138], [4.564849, 3.854575, 15.871558], [0.312811, 0.175305, 1.836938], [0.490664, 0.181622, 9.566235], [0.526388, 0.155354, 17.293044], [2.306292, 2.753112, 1.943548], [2.251155, 2.7714, 9.741285], [2.310037, 2.725873, 17.452006], [1.221467, 1.691131, 4.221828], [1.278966, 1.620964, 12.007939], [1.296129, 1.597852, 19.683615], [3.874334, 1.195769, 3.55232], [3.948019, 1.181757, 11.241573], [3.995046, 1.179054, 18.994093], [1.710676, 4.298914, 4.112827], [1.717089, 4.235398, 11.930298], [1.698122, 4.153416, 19.605579], [4.373697, 3.806413, 3.430207], [4.386142, 3.796191, 11.163932], [4.406904, 3.762228, 18.9686], [5.140047, 5.267097, 5.871111], [5.174444, 5.235533, 13.605636], [3.354938, 2.70044, 5.699542], [3.413953, 2.645755, 13.430586], [3.386346, 2.642344, 21.248172], [0.087768, -0.030297, 0.007136], [0.047036, 5.488385, 7.723957], [0.089507, 5.459713, 15.451076], [2.809036, 2.726385, 7.723957], [2.855346, 2.694769, 15.452265], [0.007432, 5.512941, 3.846389], [0.070554, 5.470577, 11.585935], [0.122272, 5.447208, 19.299101], [2.823193, 2.754994, 3.845332], [2.832554, 2.708577, 11.585935], [2.836208, 2.66703, 19.302486], [2.784201, 5.386243, 1.880569], [2.860803, 5.273875, 9.661263], [2.902119, 5.252385, 17.411173], [5.494851, 2.549624, 1.856215], [5.519573, 2.455992, 9.633272], [5.564929, 2.43444, 17.390417], [2.750377, 0.178782, 5.767608], [2.804305, 0.14328, 13.510607], [0.09137, 2.991795, 5.801988], [0.145535, 2.961163, 13.538599], [0.229413, 2.916337, 21.177992], [1.275983, 1.380913, 22.820096], [1.510357, 1.283052, 30.476655], [1.510558, 1.282788, 37.935321], [4.117674, 1.207052, 23.316049], [4.272357, 1.283066, 30.65707], [4.273836, 1.282055, 38.13028], [4.086705, 1.379632, 0.300655], [1.619145, 3.994397, 22.844032], [1.510341, 4.045052, 30.476655], [1.511854, 4.04597, 37.943123], [4.386178, 3.976123, 23.342971], [4.272341, 4.045066, 30.65707], [4.274811, 4.044594, 38.135997], [4.2166, 4.014868, 0.348776], [0.357965, 5.453016, 24.942505], [0.267149, 5.426055, 32.432059], [0.287992, 5.436296, 39.92217], [2.68025, 2.66371, 24.957208], [2.753549, 2.664055, 32.432059], [2.737179, 2.652371, 39.911684], [1.520075, 1.27176, 26.952934], [1.510357, 1.283052, 34.387463], [1.521647, 1.283814, 41.912937], [4.283346, 1.280213, 26.716737], [4.272357, 1.283066, 34.207048], [4.277737, 1.287444, 41.681749], [1.501862, 4.043609, 26.940807], [1.510341, 4.045052, 34.387463], [1.517787, 4.040517, 41.894783], [4.275816, 4.052047, 26.712866], [4.272341, 4.045066, 34.207048], [4.268493, 4.04647, 41.655585], [5.33737, 5.237845, 21.33153], [5.50099, 5.424957, 28.699265], [5.515549, 5.426063, 36.162452], [5.465965, 5.396706, 43.662375], [3.045223, 2.668602, 28.689309], [3.029149, 2.664063, 36.162452], [3.118646, 2.687881, 43.665402], [0.020115, 5.524365, 23.107419], [0.129349, 5.426059, 30.566863], [0.133043, 5.426617, 38.044608], [2.996364, 2.74427, 23.060745], [2.891349, 2.664059, 30.566863], [2.890333, 2.662984, 38.041673], [2.71455, 2.730323, 0.058128], [0.135384, 5.423477, 26.832202], [0.129349, 5.426059, 34.297255], [0.119163, 5.423418, 41.810204], [2.891858, 2.654632, 26.818818], [2.891349, 2.664059, 34.297255], [2.906643, 2.6662, 41.791129], [2.864377, 5.401335, 25.01038], [2.883577, 5.426064, 32.432059], [2.884189, 5.427292, 39.908689], [0.171472, 2.655506, 24.984139], [0.137121, 2.664064, 32.432059], [0.140683, 2.661717, 39.911932], [2.834738, 5.586537, 21.223374], [2.901155, 5.420992, 28.709967], [2.899121, 5.426054, 36.162452], [2.904622, 5.430229, 43.615502], [0.123086, 2.662237, 28.705402], [0.121577, 2.664054, 36.162452], [5.658055, 2.670805, 43.638085]]}}, "run_times": ["r²SCAN relaxation of a strained layer in the DFT code, 4 runs (20 atoms): 21 to 86 s each on 16 vCPUs (AMD EPYC, Intel Xeon).", "r²SCAN bands and permittivity of a strained layer in the DFT code, 2 runs (20 atoms): 97 to 182 s each on 16 vCPUs (AMD EPYC, Intel Xeon).", "r²SCAN, HSE06, dielectric-dependent hybrid and spin–orbit levels of a strained layer in the DFT code, 2 runs (20 atoms): 83 to 142 s each on 16 vCPUs (AMD EPYC).", "r²SCAN relaxation of the superlattice (120 atoms): 229 s on 16 vCPUs (Intel Xeon)."]}